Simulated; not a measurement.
{"property": "XPS core-level shifts at a defect", "host": "4H-SiC", "formula": "SiC", "space_group": "P6_3mc", "defect": "S on a site of C next to an interstitial O", "symbol": "S_C–O_i(0)", "charge": 0, "series": ["Core-level shifts of O in 4H-SiC", "Core-level shifts of S in 4H-SiC", "Core-level shifts of the host's atoms around a guest on a site of C next to an interstitial O in 4H-SiC"], "method": "Every value is calculated by DFT, and not measured, in the plane-wave PAW program VASP 6.6.1. The cell has 160 sites, on a lattice from r²SCAN in our DFT code, with one mean-value k-point, a cutoff of 410 eV and the PAW files C, O, S_GW and Si_GW. The start is the lowest state of this charge in an earlier search of many sites, shapes and spins, in r²SCAN and HSE06. Its relaxation is in the meta-GGA r²SCAN, as a closed shell. That state's bonds, charges and core levels are used to choose at most three atoms, within 5.5 Å of the defect. On that structure, r²SCAN, the screened hybrid HSE06 and the GGA PBEsol give each one's binding energy as the difference of two total energies (ΔSCF), without and with a whole core hole. Its electron leaves the cell, the valence electrons relax, and the atoms and the other core electrons are held. The hole has no spin, and there is no spin–orbit coupling. Such an energy holds a constant of the PAW file, so only its shift is given, from a reference in the same supercell. Our own code aligns each cell with the perfect one by its far atoms' core levels, and takes out the potential of a charged defect's images, as Kumagai and Oba's point charges (Phys. Rev. B 89, 195205) in the crystal's calculated static permittivity. Bader charges are from critic2, with the smooth valence density summed in the whole density's basins, so they can differ from all-electron ones. The warm-ups start from neutral atoms' density, which in a charged cell draws a harmless warning from VASP's mixer (BRMIX).", "definitions": "A positive shift is to a higher binding energy. It's that between two peaks of one sample, with one Fermi level, in the limit of few defects. A defect that moves the Fermi level also moves all the peaks together, which isn't counted. A charged defect's own potential is counted, with no screening by free carriers or by a nearby defect of the other sign. The initial-state part is from the Kohn–Sham core level in the ground state, and the screening part is the rest, which is negative where the electrons screen the hole better than at the reference. The final state is the one that an SCF with a closed shell reached, and there are no satellites, widths or intensities. Few atoms lie beside a dilute defect, so a shift doesn't show that its peak could be seen. A small v is a vacancy.", "lab_check": "This method missed its lab check, whose mark was a mean miss of 25%. On 36 shifts of a host's atom with one or two known bonds changed, r²SCAN's mean miss was 0.63 eV, or 56% of the measured shifts' mean size (59% in HSE06 and 52% in PBEsol). Of the 34 that were measured at 0.3 eV or more, it gave 33 the right sign and 1 almost no shift, but it gave the smaller shift of Si–H in silicon the wrong sign. All are lines of O, C, Si, Ge or As, so no metal's line was checked, and none was measured at a lone defect in a bulk crystal. They are of the same bond at a surface, at an interface or in a film, where its strain, screening and charge differ. Our shift was too large in 13 of the 14 where our defect was charged (mostly O–H), and too small in 15 of the 22 where it was neutral. On 6 shifts between two forms of a guest, mostly in heavily doped or implanted samples, r²SCAN's mean miss was 2.55 eV (89%), with every sign right. Most of that miss is from two shifts in SiO₂ between forms of opposite charge, which it made about 2.5 times too large.", "known_error": "In our tests in r²SCAN, a cell about twice as large moved 35 shifts at 16 charged defects by a mean 0.02 eV (1.5% of their mean size) and at most 0.08, and 12 shifts at 6 neutral ones by a mean 0.04 eV (6%) and at most 0.15, at a deep defect in silicon. A cutoff of 600 eV with harder PAW files for the light elements moved 20 shifts by a mean 0.01 eV (0.7%). Like atoms' core levels in the perfect cells differ by up to 0.04 eV, and mostly by under 0.01, so a shift of under 0.1 eV means little. Searching 61 defects again, with three times the random moves, found a lower state at 7 of their 183 stable charges (4%).", "notes": ["In our tests on a few gas molecules, the frozen core of this PAW file for S made S 2p shifts about 6% larger than all-electron ΔSCF's in PySCF.", "In our tests on a few gas molecules, the frozen core of this PAW file for Si made Si 2p shifts about 10% larger than all-electron ΔSCF's in PySCF with bonds to F or Cl, and about 20% with bonds to O."], "lines": [{"line": "O 1s", "atom": "O1", "which": "the defect's own O", "neighbours_in_r²SCAN": "3 Si at 1.74 to 1.77 Å", "Bader_charge_in_r²SCAN_e": -1.68, "against": "the line of O_C(+2) in the same crystal", "shift_eV": {"r²SCAN": -4.17, "HSE06": -4.19, "PBEsol": -3.87}, "agreement_between_methods": "The three methods agree on the sign. They span 0.32 eV, or 8% of their mean size.", "parts_in_r²SCAN_eV": {"initial_state": -4.9, "screening": 0.73}, "alignment_and_images_included_in_r²SCAN_eV": -0.55, "reference_sites_in_r²SCAN": [{"neighbours": "4 Si at 2.00 to 2.02 Å", "Bader_charge_e": -1.66}]}, {"line": "S 2p", "atom": "S2", "which": "the defect's own S", "neighbours_in_r²SCAN": "4 Si at 2.07 to 2.27 Å and 1 O at 2.29 Å", "Bader_charge_in_r²SCAN_e": -1.57, "against": "the line of S_C(+2) in the same crystal", "shift_eV": {"r²SCAN": -1.66, "HSE06": -1.67, "PBEsol": -1.57}, "agreement_between_methods": "The three methods agree on the sign. They span 0.10 eV, or 6% of their mean size.", "parts_in_r²SCAN_eV": {"initial_state": -1.66, "screening": 0.0}, "alignment_and_images_included_in_r²SCAN_eV": -0.63, "reference_sites_in_r²SCAN": [{"neighbours": "4 Si at 2.18 to 2.19 Å", "Bader_charge_e": -1.59}]}, {"line": "Si 2p", "atom": "Si3", "which": "the Si whose bonds the defect changes most, or one of several such, which is on or near a site of its own, 1.7 Å from the nearest part of the defect", "neighbours_in_r²SCAN": "1 O at 1.74 Å, 3 C at 1.88 to 1.94 Å and 1 S at 2.27 Å", "Bader_charge_in_r²SCAN_e": 2.79, "against": "the line of Si on the same kind of site in the perfect crystal", "shift_eV": {"r²SCAN": 0.37, "HSE06": 0.39, "PBEsol": 0.32}, "shift_from_the_mean_line_of_all_its_sites_eV": {"r²SCAN": 0.39, "HSE06": 0.41, "PBEsol": 0.34}, "agreement_between_methods": "The three methods agree on the sign. They span 0.07 eV, or 19% of their mean size.", "parts_in_r²SCAN_eV": {"initial_state": 0.38, "screening": -0.01}, "alignment_and_images_included_in_r²SCAN_eV": 0.12, "reference_sites_in_r²SCAN": [{"share": 0.5, "neighbours": "4 C at 1.88 to 1.89 Å", "Bader_charge_e": 2.74, "shift_from_the_mean_eV": -0.02}, {"is_this_atom's": true, "share": 0.5, "neighbours": "4 C at 1.89 to 1.90 Å", "Bader_charge_e": 2.73, "shift_from_the_mean_eV": 0.02}]}], "structure_in_r²SCAN": {"shape": "One O lies between the sites, with 3 Si at 1.74 to 1.77 Å. One S lies 0.30 Å from a 4-fold site of C, with 4 Si at 2.07 to 2.27 Å and 1 O at 2.29 Å. Those two atoms are 2.29 Å apart. The site of C that holds S is of kind 2 of 2, which has 4 Si at 1.89 Å in the perfect crystal.", "largest_force_eV_per_Å": 0.02, "triplet_above_the_closed_shell_at_this_structure_and_k_point_eV": 2.96, "nearest_and_most_shifted_atoms": {"columns": "atom, x, y and z (Å from the defect's middle), Bader charge (e), and initial-state shift (eV; C 1s, O 1s, S 2p and Si 2p) from its own site in the perfect crystal, or for one of the defect's own atoms from its reference", "rows": ["O1 -0.852 0.490 0.584 -1.68 -4.90", "S2 0.852 -0.490 -0.584 -1.57 -1.66", "Si3 -1.103 -1.206 0.310 +2.79 +0.38", "Si4 0.496 1.553 0.311 +2.79 +0.38", "Si5 -2.351 1.356 0.221 +2.79 -0.11", "Si6 2.479 -1.423 0.297 +2.73 +0.50", "Si7 0.656 -0.377 -2.683 +2.74 +0.64", "C8 -0.928 2.486 -0.500 -2.70 -0.74", "C9 -2.628 -0.438 -0.502 -2.70 -0.72", "C10 -0.930 -1.321 2.183 -2.69 -0.17", "C11 0.683 1.467 2.184 -2.69 -0.16", "C12 -2.483 1.434 2.146 -2.69 -0.32", "Si13 0.624 -0.357 2.727 +2.71 +0.23", "Si14 -2.462 -0.358 2.748 +2.72 -0.03", "Si15 -0.919 2.312 2.751 +2.72 -0.03", "C16 2.212 -3.089 -0.422 -2.74 +0.17", "Si17 -0.915 4.150 0.195 +2.76 -0.37", "Si18 -4.070 -1.281 0.190 +2.76 -0.36"]}, "references": {"O_C(+2)": "One O lies on a 4-fold site of C, with 4 Si at 2.00 to 2.02 Å. The site of C that holds O is of kind 1 of 2, which has 4 Si at 1.88 to 1.90 Å in the perfect crystal.", "S_C(+2)": "One S lies on a 4-fold site of C, with 4 Si at 2.18 to 2.19 Å. The site of C that holds S is of kind 1 of 2, which has 4 Si at 1.88 to 1.90 Å in the perfect crystal."}, "primitive_cell_Å": ["3.0779 0.0000 0.0000", "-1.5390 2.6655 0.0000", "0.0000 0.0000 10.0772"], "supercell_matrix": [[0, 4, 0], [2, -1, -1], [-5, -2, 0]], "nearest_image_Å": 12.3}, "run_times": ["r²SCAN relaxation in VASP, with core levels and a triplet's single point, 3 runs (160 to 161 atoms): 292 to 726 s each on 16 vCPUs (AMD EPYC, Intel Xeon).", "r²SCAN relaxation of the perfect cell in VASP, with core levels and Bader charges (160 atoms): 369 s on 16 vCPUs (AMD EPYC).", "r²SCAN single point in VASP, and its Bader charges in critic2, 4 runs (160 to 161 atoms): 196 to 310 s each on 16 vCPUs (AMD EPYC).", "r²SCAN single points without a core hole and with each, in VASP, from a semilocal warm-up, 5 runs (160 to 161 atoms): 341 to 1,400 s each on 16 vCPUs (AMD EPYC).", "HSE06 single point without a core hole, in VASP, from a semilocal warm-up, 4 runs (160 to 161 atoms): 568 to 713 s each on 16 vCPUs (AMD EPYC, Intel Xeon).", "HSE06 single point with a core hole, in VASP, from a semilocal warm-up, 9 runs (160 to 161 atoms): 379 to 757 s each on 16 vCPUs (AMD EPYC, Intel Xeon).", "PBEsol single points without a core hole and with each, in VASP, from a semilocal warm-up, 5 runs (160 to 161 atoms): 113 to 399 s each on 16 vCPUs (AMD EPYC).", "PBEsol single point without a core hole, in VASP, from a semilocal warm-up (160 atoms): 72 s on 16 vCPUs (AMD EPYC)."]}